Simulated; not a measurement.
{"material": "A free film of antipolar orthorhombic (Pbca) ZrO2 with (100) faces, 6 layers of cations thick, at its crystal's own lattice, with 3 × (H2O taken up) on each face of the cell", "series": ["A free film of ZrO2 with faces that come from the fluorite cube's {100}, 6 layers of cations thick, at its crystal's own lattice, with 3 × (H2O taken up) on each face of the cell. What changes is the phase and its face.", "A free film of antipolar orthorhombic (Pbca) ZrO2 with (100) faces, 6 layers of cations thick, at its crystal's own lattice, with both faces ended alike. What changes is the ending.", "A free film of a compound in the phase antipolar orthorhombic (Pbca) with (100) faces, 6 layers of cations thick, at its crystal's own lattice, with 3 × (H2O taken up) on each face of the cell. What changes is the compound.", "A free film of antipolar orthorhombic (Pbca) ZrO2 with (100) faces, 6 layers of cations thick, at its crystal's own lattice, with n × (H2O taken up) on each face of the cell. What changes is the number n."], "method": "Plane-wave PAW DFT in VASP 6.6.1, with static nuclei and a 600 eV cutoff, on a neutral periodic film of Zr12O30H12 with 14 Å of vacuum and a dipole correction. It was cut from the crystal's r²SCAN+rVV10 structure (indexed on a cell of 10.068, 5.263 and 5.085 Å at 90.0°, 90.0° and 90.0°), with a face of 5.085 × 5.263 Å at 90.0°. Energies are on a 2×2 k-mesh that is shifted off Γ. Levels are on a 2×2 one with Γ, which can miss a band's edge, and so are HSE06's energies, as differences from r²SCAN+rVV10's. One-shot HSE06 is HSE06's energy and levels on r²SCAN+rVV10's orbitals, without self-consistency. There is no vibrational energy, substrate or electrode. The learned potential PET-MAD, with an electrostatic term of ours, relaxed 633 arrangements of a face on 1 cut of the crystal, with the inside held, and then 48 whole films. It also relaxed 4 starts made from the forms that like films take at another thickness or strain, in a smaller cell or in a like compound. With steps from PET-MAD, r²SCAN+rVV10 relaxed 3 structures, and this is the lowest that keeps the phase. The others ended +0.06 and +0.08 eV from it. No larger cell was searched, and no other phase unless this film or a like one fell into it. Every atom was free, with no symmetry. The other functionals' values are single points on that structure and on its crystal's. By our own marks, a film keeps its phase if at most a twentieth of its middle layers' bonds break, as few are new, and as vectors they lie within 0.35 Å of the crystal's on average. A bond that moves by over 1.2 Å counts as broken.", "known_errors": ["r²SCAN+rVV10's adsorption energies of water, with no vibrations, against 10 heats measured on oxides' powders: 39% off on average (our mark is 25%), and 10 are too large in size; the changes between them are 59% off (mark 50%), and 26 of 33 go the right way. This missed our marks.", "r²SCAN+rVV10's adsorption energies of water and ammonia, with no vibrations, against 6 from thermal desorption off single faces of TiO2 and MgO: 24% off on average (our mark is 25%), and 5 are too large in size; the changes between them are 40% off (mark 50%), and 6 of 6 go the right way. This met our marks.", "r²SCAN+rVV10's surface energies with water, against 7 measured on powders: 62% off on average (our mark is 25%), and 0 are too large in size; the changes between them are 92% off (mark 50%), and 13 of 17 go the right way. This missed our marks.", "The crystals' ionisation energies in HSE06, one-shot or self-consistent, against 9 from photoemission on oxides and GaN: 7% off on average (our mark is 10%), and 3 are too large in size; the changes between them are 71% off (mark 50%), and 24 of 27 go the right way. This missed our marks.", "A search with twice the effort, from another seed, found a lower form, by over 0.02 J/m², in 3 of 34 films with an ending or moved ions that keep their phase. The largest gain was 0.09 J/m², or 8% of their mean surface energy.", "The records give the forms so found, but a film with no such start may have missed as much.", "With hydrogen on the faces, the levels depend on which of several nearly tied arrangements is lowest. In 33 of our first 94 watered films with several forms, those within 0.1 eV of each other differed by over 0.5 eV in the vacuum's step, and by up to 1.9 eV, or 30% of an ionisation energy.", "In PBEsol, Quantum ESPRESSO's energies for each area differ from VASP's by 1.1% on average, in 82 of our bare films.", "On average over the 319 of our bare ZrO2 films that had both, one-shot HSE06 differs from self-consistent HSE06 by 0.2% in the energy for each area, +0.05 eV (+0.6%) in the ionisation energy and +0.12 eV (+2.4%) in the gap."], "doubts": ["Some of these results are doubtful; see the notes after them."], "thickness_at_the_crystal's_density_nm": 1.51, "r²SCAN+rVV10_phase": "Of the 40 bonds that its middle has as cut, it has broken 0, and it has made 0 new. As vectors they lie 0.01 Å from the crystal's. The coordination there is 6.8. So it keeps its phase.", "energies": {"about": "The film's energy over that of its crystal and the gases, for the area of its two faces, so it's their mean. The cell takes up 6 H2O, as free molecules at 0 K.", "surface_energy_J_per_m2": {"r²SCAN+rVV10": -0.509, "r²SCAN": -0.486, "PBEsol": -0.542, "LDA": -0.999, "one-shot HSE06": -0.307, "HSE06": -0.317}, "the_compound's_usual_phase": "monoclinic (P2₁/c)", "the_film's_energy_over_that_phase's_crystal_and_the_gases_meV_per_cation": {"r²SCAN+rVV10": -120.7, "r²SCAN": -95.5, "PBEsol": -109.9, "LDA": -251.6, "one-shot HSE06": -31.1, "HSE06": -33.1}, "its_own_crystal's_part_of_that_meV_per_cation": {"r²SCAN+rVV10": 21.0, "r²SCAN": 39.8, "PBEsol": 41.0, "LDA": 26.4, "one-shot HSE06": 54.5, "HSE06": 55.1}, "coverage": "11.21 × (H2O taken up) per nm²", "energy_of_the_change_from_the_bare_film_eV": {"for": "each (H2O taken up)", "r²SCAN+rVV10": -1.463, "r²SCAN": -1.316, "PBEsol": -1.263, "LDA": -1.641, "one-shot HSE06": -1.148, "HSE06": -1.152, "methods_agree_on_the_sign": "yes"}}, "r²SCAN+rVV10_stress": {"about": "The film's stress beyond its crystal's, as the mean of its two faces. It's positive where a face would shrink, and x is along the cell's first axis.", "surface_stress_N_per_m": {"xx": -1.23, "yy": -1.13, "xy": -0.31}}, "levels_eV": {"the_top's_vacuum_over_the_bottom's": {"r²SCAN+rVV10": 0.01, "r²SCAN": 0.01, "PBEsol": 0.01, "LDA": 0.01, "HSE06": 0.01}, "about_the_edges": "Against the vacuum beside each face. The film's own edges are its last filled and first empty levels, wherever in the film they lie. The crystal's edges are those of the bulk, placed by the mean potential at the middle layers' cations, so they leave out surface states and confinement.", "the_film's_own_edges": {"r²SCAN+rVV10": {"top": {"ionisation_energy": 6.51, "electron_affinity": 2.04}, "bottom": {"ionisation_energy": 6.5, "electron_affinity": 2.03}, "gap": 4.47}, "one-shot HSE06": {"top": {"ionisation_energy": 7.27, "electron_affinity": 1.57}, "bottom": {"ionisation_energy": 7.26, "electron_affinity": 1.56}, "gap": 5.7}, "HSE06": {"top": {"ionisation_energy": 7.32, "electron_affinity": 1.72}, "bottom": {"ionisation_energy": 7.31, "electron_affinity": 1.7}, "gap": 5.6}}, "the_crystal's_edges": {"r²SCAN+rVV10": {"top": {"ionisation_energy": 6.5, "electron_affinity": 2.14}, "bottom": {"ionisation_energy": 6.48, "electron_affinity": 2.13}, "gap": 4.35}, "one-shot HSE06": {"top": {"ionisation_energy": 7.25, "electron_affinity": 1.68}, "bottom": {"ionisation_energy": 7.24, "electron_affinity": 1.66}, "gap": 5.57}, "HSE06": {"top": {"ionisation_energy": 7.31, "electron_affinity": 1.83}, "bottom": {"ionisation_energy": 7.3, "electron_affinity": 1.81}, "gap": 5.48}}, "change_in_the_crystal's_ionisation_energy_from_the_bare_film_as_the_faces'_mean": {"r²SCAN+rVV10": -1.28, "one-shot HSE06": -1.28, "HSE06": -1.23, "methods_agree_on_the_sign": "yes"}}, "r²SCAN+rVV10_structure": {"about": "Coordinations are Hoppe's effective ones, with their weighted bond lengths. An anion's charge is Bader's, with its hydrogens'. A face's anions are those down to 1.2 Å under its outer layer of cations.", "space_group_within_0.05_A": "P-1", "its_cut_leaves_two_like_faces": true, "the_crystal": {"coordination": 6.8, "bond_A": 2.151, "bader_charge_e": 2.68, "anions": ["8 O on 3 cations at 2.12 Å, -1.33 e", "8 O on 4 cations at 2.19 Å, -1.35 e"]}, "layers_of_cations_from_the_top": {"coordination": [6.8, 6.8, 6.8, 6.8, 6.8, 6.8], "bond_A": [2.144, 2.15, 2.15, 2.15, 2.15, 2.144], "bader_charge_e": [2.69, 2.68, 2.68, 2.68, 2.68, 2.69]}, "spacings_between_them_A": [2.315, 2.707, 2.326, 2.707, 2.315], "their_changes_from_the_crystal's_percent": [-0.4, -0.1, 0.1, -0.1, -0.4], "each_face's_anions_and_any_foreign_ones_inside": {"top": ["2 O on 4 cations at 2.18 Å, -1.35 e", "2 OH on 1 cation at 2.03 Å, -0.66 e", "2 OH on 2 cations at 2.16 Å, -0.69 e", "1 OH2 on 0 cations, -0.00 e"], "bottom": ["2 O on 4 cations at 2.18 Å, -1.35 e", "2 OH on 1 cation at 2.03 Å, -0.66 e", "2 OH on 2 cations at 2.16 Å, -0.69 e", "1 OH2 on 0 cations, -0.00 e"]}, "cell_A": [[5.085, 0.0, 0.0], [0.0, 5.263, 0.0], [0.0, 0.0, 34.1]], "fractional_positions": {"H": "0.2719 0.9900 0.7954; 0.5052 0.0165 0.7663; 0.2181 0.4735 0.7572; 0.8815 0.7898 0.7439; 0.1945 0.0813 0.7323; 0.6935 0.4670 0.7304; 0.3055 0.5336 0.2698; 0.8046 0.9192 0.2679; 0.1174 0.2104 0.2563; 0.7805 0.5266 0.2429; 0.4934 0.9835 0.2338; 0.7261 0.0091 0.2046", "O": "0.3571 0.1114 0.7786; 0.1605 0.5860 0.7365; 0.7190 0.8758 0.7358; 0.6364 0.3778 0.7072; 0.1545 0.1059 0.7044; 0.9952 0.7339 0.6543; 0.4974 0.7647 0.6543; 0.4981 0.2447 0.6411; 0.9976 0.2564 0.6409; 0.8688 0.8755 0.5859; 0.3682 0.6255 0.5858; 0.3699 0.1253 0.5621; 0.8695 0.3757 0.5619; 0.0020 0.7615 0.5067; 0.5020 0.7390 0.5067; 0.4975 0.2612 0.4935; 0.9976 0.2387 0.4934; 0.1300 0.6245 0.4383; 0.6295 0.8749 0.4380; 0.6312 0.3747 0.4144; 0.1307 0.1247 0.4143; 0.0018 0.7439 0.3592; 0.5013 0.7556 0.3590; 0.5020 0.2355 0.3459; 0.0040 0.2664 0.3458; 0.8445 0.8945 0.2957; 0.3626 0.6223 0.2930; 0.2799 0.1244 0.2644; 0.8383 0.4142 0.2637; 0.6413 0.8883 0.2216", "Zr": "0.7569 0.0297 0.6816; 0.2534 0.4717 0.6813; 0.2455 0.9687 0.6137; 0.7439 0.5315 0.6134; 0.7464 0.0332 0.5342; 0.2462 0.4668 0.5341; 0.7534 0.5333 0.4660; 0.2532 0.9670 0.4659; 0.2555 0.4687 0.3867; 0.7540 0.0316 0.3865; 0.7458 0.5286 0.3188; 0.2424 0.9706 0.3185"}}, "notes_on_the_results": {"doubts": ["The bare film that its change counts from is only metastable, 0.33 J/m² over one that has left the phase, in r²SCAN+rVV10.", "Some of its molecules are on no cation, and can turn at little cost, so its levels and the vacuum's step are those of just one of many nearly tied arrangements."]}, "run_times": ["a crystal's r²SCAN+rVV10 relaxation in VASP, with steps from PET-MAD, 2 runs (12 to 24 atoms): 274 to 554 s each on 16 vCPUs (AMD EPYC).", "a search of the faces with the learned potential PET-MAD, 5 runs (36 to 54 atoms): 247 to 557 s each on 16 vCPUs (AMD EPYC, Intel Xeon).", "a film's r²SCAN+rVV10 relaxation in VASP, with steps from PET-MAD, 7 runs (36 to 54 atoms): 351 to 1,278 s each on 16 vCPUs (AMD EPYC, Intel Xeon).", "relaxations with the learned potential PET-MAD, 9 runs (36 to 54 atoms): 47 to 71 s each on 8 vCPUs (AMD EPYC, Intel Xeon).", "a film's single points in VASP, in r²SCAN+rVV10, r²SCAN, PBEsol and the LDA, with Bader's charges by critic2, 2 runs (36 to 54 atoms): 702 to 1,193 s each on 16 vCPUs (AMD EPYC).", "a film's one-shot HSE06 single point in VASP, after one in r²SCAN+rVV10, 2 runs (36 to 54 atoms): 485 to 1,260 s each on 16 vCPUs (AMD EPYC, Intel Xeon).", "a film's HSE06 single point in VASP, after one in r²SCAN+rVV10, 2 runs (36 to 54 atoms): 2,006 to 2,969 s each on 32 vCPUs (Intel Xeon).", "a crystal's single points in VASP, in r²SCAN+rVV10, r²SCAN, PBEsol and the LDA, with Bader's charges by critic2 (24 atoms): 333 s on 8 vCPUs (AMD EPYC).", "a crystal's one-shot HSE06 single point in VASP, after one in r²SCAN+rVV10, 2 runs (24 atoms): 216 to 330 s each on 16 vCPUs (AMD EPYC).", "a crystal's HSE06 single point in VASP, after one in r²SCAN+rVV10, 3 runs (12 to 24 atoms): 1,148 to 4,087 s each on 32 vCPUs (AMD EPYC).", "a crystal's single points in VASP, in r²SCAN+rVV10, r²SCAN, PBEsol and the LDA, with Bader's charges by critic2, 2 runs (12 to 24 atoms): 179 to 523 s each on 16 vCPUs (AMD EPYC).", "a crystal's one-shot HSE06 single point in VASP, after one in r²SCAN+rVV10 (12 atoms): 197 s on 8 vCPUs (AMD EPYC).", "a molecule's r²SCAN+rVV10 relaxation in VASP, and its single points in the other functionals (3 atoms): 457 s on 16 vCPUs (AMD EPYC)."]}